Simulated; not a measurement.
{"formula": "MgZrV2O6", "space_group": "P1", "property": "band gap and magnetic moments under pressure", "method": {"name": "r²SCAN+U (U = 1 eV on V), from cells of slightly less and more volume with the shape and atoms relaxed, at 0 K", "program": "dft", "known_error": "In our tests of r²SCAN on nine mostly stiff crystals without moments, the gap's dE/d ln V was on average 1.0 eV from the measured one and its dE/dP 7 meV per GPa, though a soft crystal's error per GPa can be many times that, and those tests say nothing of a magnet's slopes."}, "notes": ["The remaining notes are on the crystal's structure and ground state.", "In our tests on oxides, the gap in r²SCAN with a U missed measured ones by 0.5 eV on average, and was about as often too wide as too narrow.", "r²SCAN+U can choose the wrong magnetic order, or give one to a crystal that really has none.", "With a U, an order of the d orbitals can distort a crystal far more than it really does."], "caution": "The crystal's structure or ground state is in some doubt; see the notes after the results.", "structure": {"cell": {"a": 5.148, "b": 5.184, "c": 5.496, "alpha": 91.14, "beta": 117.32, "gamma": 119.16}, "sites": [["Mg", "1a", 0, 0, 0], ["Zr", "1a", 0.0073, 0.5021, 0.508], ["V", "1a", 0.5829, 0.7987, 0.3733], ["V", "1a", 0.589, 0.2978, 0.8845], ["O", "1a", 0.0791, 0.4084, 0.167], ["O", "1a", 0.1013, 0.1907, 0.6771], ["O", "1a", 0.489, 0.9142, 0.6733], ["O", "1a", 0.4897, 0.0819, 0.1821], ["O", "1a", 0.7597, 0.5901, 0.6656], ["O", "1a", 0.7609, 0.6828, 0.1729]], "relaxed_in": "r²SCAN+U (U = 1 eV on V)", "starting_structure": "a calculated one from the Alexandria database"}, "values": {"gap_slope_with_pressure_meV_per_GPa": -8.0, "gap_slope_with_log_volume_eV": 1.48, "least_direct_gap_slope_with_log_volume_eV": 1.56, "log_moment_slope_with_log_volume": 0.24, "hydrostatic_bulk_modulus_GPa": 185}, "ground_state": {"method": "r²SCAN+U", "program": "dft", "energy_above_hull_meV_per_atom": 75, "band_gap_eV": 1.4, "magnetic_order": "antiferromagnetic"}, "notes_on_the_results": {"notes": ["With 2% less and more volume (steps of 0.02 in ln V), and the shape and atoms relaxed, in the same magnetic order, the pressure changes by +3.86 and −3.56 GPa, which is a bulk modulus of 185 GPa. Each 1% of volume changes a by 0.29%, b by 0.25% and c by 0.42%, and the angles too.", "The r²SCAN+U gap changes by −32 meV when squeezed and by +27 meV when stretched, so dE/d ln V is 1.48 eV and dE/dP is −8.0 meV per GPa.", "The least direct gap changes by −32 meV when squeezed and by +30 meV when stretched, so its dE/d ln V is 1.56 eV and its dE/dP is −8.4 meV per GPa.", "The integral of the spin density's size, which is 0.41 μB per atom, changes by −0.48% when squeezed and by +0.48% when stretched, so d ln m/d ln V is 0.24.", "The remaining notes are on the crystal's structure and ground state.", "The crystal's relaxation began in space group R3 with 10 atoms in the primitive cell, and didn't keep that symmetry.", "Against the structure on which the magnetic orders were first compared, the lowest one's relaxation strains the crystal by up to 1.4% and shifts atoms by up to 0.05 Å."]}, "run_times": {"this_property": ["r²SCAN+U relaxation in a fixed cell, 9 runs (20 atoms, 196 k-points, spin-polarised): from 61 s (1 step) to 4.8 min (6 steps) on 16 vCPUs (AMD EPYC), summing to 29 min.", "r²SCAN+U single point with band energies, 3 runs (20 atoms, 196 k-points, bands at 92 k-points, spin-polarised): 52 to 83 s each on 16 vCPUs (AMD EPYC), summing to 3.4 min.", "Together these used 8.6 vCPU-hours."]}}